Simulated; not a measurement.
{"formula": "SrMg3Ag2", "space_group": "P6/mmm", "property": "Bader charges", "method": {"name": "r²SCAN, with Bader's analysis of the density", "program": "our DFT code", "known_error": "In our tests on over 100 crystals, our DFT code's and VASP's mean charges of an element differed by 0.01 e in the median, and by about 0.3 e at most, in perchlorates, where our DFT code's match a calculation with all the electrons."}, "notes": ["A Bader charge is not an oxidation state: in a salt it's usually smaller, and in an alloy it also counts how the atoms share the space.", "Our own script averages the atoms' charges, and gives any maximum of the density on a bond between two like atoms of a non-metal or metalloid to those atoms.", "Electrons between the atoms, as in an electride, count as an atom's unless the density has a maximum there."], "structure": {"cell": {"a": 10.433, "c": 4.612}, "sites": [["Sr", "1a", 0, 0, 0], ["Sr", "2d", "1/3", "2/3", 0.5], ["Mg", "3f", 0.5, 0, 0], ["Mg", "6k", 0.2999, 0, 0.5], ["Ag", "6l", 0.185, 0.37, 0]], "relaxed_in": "r²SCAN", "starting_structure": "a calculated one from the Alexandria database"}, "values": {"mean_charges_e": {"Sr": 1.35, "Mg": 1.17, "Ag": -2.42}, "mean_basin_volumes_Å3": {"Sr": 21.8, "Mg": 11.6, "Ag": 44.1}}, "ground_state": {"method": "r²SCAN", "program": "our DFT code", "energy_above_hull_meV_per_atom": 0, "magnetic_order": "none"}, "run_times": {"this_property": ["Our DFT code, r²SCAN single point with Bader charges (18 atoms, 275 k-points): 15 s on 16 vCPUs (AMD EPYC)."]}}